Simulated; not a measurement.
{"formula": "MnPd3", "space_group": "I4/mmm", "property": "surface energy and work function", "of": {"face": "(1 1 4)", "termination": "MnPd3, with MnPd3 at 2.25 Å beneath it as cut"}, "method": {"name": "r²SCAN on a slab", "program": "dft", "known_error": "In our r²SCAN tests on four faces of Fe and Ni, work functions were 0.25 to 1.0 eV too low, and Fe's mean surface energy matched measurement; other magnets' are untested."}, "notes": ["The slab was started in the crystal's magnetic order, and no other was tried at the face.", "The surface stress is rough: in our test on one face of a metal, it went from 0.8 to 1.9 N/m with the mesh and the thickness.", "The moments are sizes, for each element's outermost atoms, however deep those lie. Each is within a sphere whose radius is about 0.4 of its atom's shortest bond, so a change in that bond at the face changes the value by that alone.", "The cut breaks 22.7 Mn–Pd (2.75 to 2.77 Å) and 22.7 Pd–Pd (2.76 Å) bonds per nm², for the two new faces together.", "The slab is bare and stoichiometric. A learned potential (PET-OMat) chose its cut and starting positions, from which r²SCAN relaxed it. A reconstruction may have been missed, and no other thickness was tried.", "The remaining notes are on the crystal's structure and ground state.", "r²SCAN can give a metal moments that are too large, or that the real one lacks, and can choose the wrong order."], "structure": {"cell": {"a": 3.897, "c": 15.656}, "sites": [["Mn", "4e", 0, 0, 0.1243], ["Pd", "4c", 0, 0.5, 0], ["Pd", "4d", 0, 0.5, 0.25], ["Pd", "4e", 0, 0, 0.3749]], "relaxed_in": "r²SCAN", "starting_structure": "a measured one from the Crystallography Open Database", "slab": {"atoms": 80, "thickness_A": 11.3, "surface_cell": {"a": 5.51, "b": 19.15, "gamma": 90.0}}}, "values": {"surface_energy_J_per_m2": 1.51, "work_function_eV": 4.76, "tensile_surface_stress_averaged_over_directions_N_per_m": 1.7, "outer_atoms_move_out_from_slab_middle_A": {"Mn": -0.07, "Pd": -0.01}, "moment_within_spheres_of_topmost_atoms_μB": {"Mn": 4.3}, "their_moment_within_spheres_in_the_crystal_μB": {"Mn": 4.2}}, "ground_state": {"method": "r²SCAN", "program": "dft", "energy_above_hull_meV_per_atom": 0, "magnetic_order": "antiferromagnetic"}, "run_times": {"this_property": ["The learned potential PET-OMat, first guess at the structure, which DFT may not use (16 atoms): 12 s on 4 vCPUs (AMD EPYC).", "The learned potential PET-OMat, screening and relaxations of candidate slabs, 3 runs (at most 96 atoms): from 28 s (1 face) to 2.2 min (13 faces) on 16 vCPUs, summing to 3.7 min.", "r²SCAN relaxation in a fixed cell, 5 runs (spin-polarised, cell with vacuum): from 2.2 min (16 atoms, 100 k-points, 3 steps) to 90 min (80 atoms, 14 k-points, 3 steps) on 16 vCPUs, summing to 2.5 h.", "r²SCAN single point, 3 runs (spin-polarised, cell with vacuum): from 7.5 min (48 atoms, 56 k-points) to 15 min (80 atoms, 30 k-points) on 32 vCPUs (AMD EPYC), summing to 32 min.", "r²SCAN single point, 5 runs (16 atoms, spin-polarised): from 41 s (980 k-points) to 13 min (870 k-points) on 16 vCPUs (AMD EPYC), summing to 20 min.", "Together these used 63 vCPU-hours.", "These runs were for 5 cuts of its faces together."]}}